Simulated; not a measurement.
{"film": "amorphous InGaZnO₄ (cooled at 3 K/ps)", "defect": "one added H", "series": "Added H atoms in amorphous InGaZnO₄ (cooled at 3 K/ps), from site to site", "method": "Plane-wave PAW DFT in our DFT code, at the one k-point (¼, ¼, ¼) and at the film's own fixed lattice. r²SCAN found the structures, with the middle of a smooth cutoff at 330 eV in the searches and then at 540 eV. HSE06, DD-PBE0 and HISS are single points at those structures, at 510 eV. DD-PBE0 has 1/ε∞ = 0.275 of exact exchange, by the film's calculated ε∞, and HISS is a double range-separated hybrid. An even number of electrons was relaxed without spin, and then tested for a lower magnetic state in r²SCAN, but in the hybrids only at saddles with a narrow gap. \"HSE06, relaxed\" is no single point, but has each structure converged again in HSE06. At each charge DFT relaxed starting structures about the site, and for a full shell that stayed there a learned potential proposed more. The lowest form at the site was taken, which needn't be the lowest in the cell. Where hops were searched, it then settled, step by step, into any lower minimum that it reaches with its electrons kept, either over less than 0.2 eV or, if that minimum is no hop away, by a way no higher than its lowest hop. Values are for the settled form unless they say otherwise. H was searched throughout one sphere, of radius 3.5 Å about an O, so its forms lie at different places. At +1 it's a hydroxyl. At −1 it was searched as H⁻ on metal, and separately as a hydroxyl beside two electrons that metals trap within 4.2 Å of the H, and a level takes the lower of those in each method unless it says otherwise. That second search mostly began by drawing two metals together as the O between them made way. It had no learned potential, hops or settling, so how fast its form arises is unknown, and charge 0 wasn't started from it. A hop moves an O or H by over 1.5 Å to another site, or changes what an H is bonded to. It keeps any trapped electrons at every minimum and saddle on its way, and in r²SCAN has a barrier back of at least 0.15 eV. Its barrier is r²SCAN's highest saddle over the start, with no zero-point energy or correction for images. Where it has several, those within 0.1 eV of that one were tested too, and some lower ones, as where its prefactor is large. Its rate adds the waiting time over any of them that lengthens the wait by a quarter or more in some method. An untested one may still be the slowest. A rate is along that one way, and counts no time in any minimum but the start. A hop's end may fall further. A single hop may be undone, so these aren't the activation energies of diffusion. Climbing-image nudged elastic bands (NEBs) ran towards the likeliest neighbouring minima. A saddle was sought at each hump, and any that converged was relaxed down both sides, until saddles, or NEBs with no hump, joined the two ends, or a few rounds had run. The lowest hops found are given, with each sort of end in turn. Rates are from harmonic transition-state theory with quantum modes and no thermal expansion, times Skodje and Truhlar's tunnelling factor for a parabolic barrier. A prefactor is one saddle's rate divided by exp(−barrier/kT), so it includes the zero-point energy, which the barrier leaves out. Every method's rate has r²SCAN's prefactor, in which any other mode within 15 cm⁻¹ of zero counts as 15. The modes are the whole cell's, at the lower cutoff. Structures and charges are r²SCAN's. In, Ga and Zn count as bonded to O within 2.65, 2.35 and 2.5 Å, and to H within 2.45, 2.2 and 2.25. A bond to O is broken or made if it passes that by 0.15 Å on both sides. Coordinates are in Å from the O, the vacant site, the H or the middle of two H.", "film's_making": "The film is modelled by 8 cubic, periodic and stoichiometric cells of 168 atoms, with no surface and no hydrogen of their own. A learned potential cooled each from a melt, at 3 K/ps from 1,900 to 700 K, at no pressure. r²SCAN relaxed the cells to zero pressure, though a cube keeps a shear stress of about 1 GPa, and aged them: it put a vacancy (neutral, and +2) or a proton at each O, or a hydride beside each metal atom, relaxed, undid that and relaxed again, and kept any form that was over 0.04 eV lower with no O–O or metal–metal bond. A wider search can still find lower ones. A sputtered or ALD film isn't made so, and its structure may differ.", "known_errors": "At 34 sites r²SCAN's search was repeated with twice the effort and another seed. Of their 50 lowest barriers, 37 stayed within 0.05 eV. The rest moved by a median of 24%, and three several-fold, mostly as the defect began in another form. At the full cutoff and with opposite finite differences, 12 hops' r²SCAN prefactors moved by 0.08 of a decade (root mean square; 20%), but the harmonic approximation itself wasn't tested. Converged again in cells eight times as large, in r²SCAN at the lower cutoff, 61 barriers moved by 0.10 eV (root mean square; 12% of their mean), and most where the defect rearranges the film widely. Nine more had saddles whose filled level lay over r²SCAN's conduction edge or within 0.3 eV of it, and at least four of those ionised. Even with their electrons kept at the defect, the nine fell by 25% on average (17% in HSE06 at those structures), and two by over 75%. At the same structures, 31 r²SCAN barriers differed in VASP by 0.05 eV (root mean square; 6%). Against the RPA at the same structures, 36 barriers of defects with H were on average 12% lower in r²SCAN, and 7 to 8% in HSE06 and DD-PBE0, while HISS's scattered by 12%. For 24 of bare vacancies, the root mean square difference was 5% in HSE06 and DD-PBE0, 10% in r²SCAN and 14% in HISS. ", "lab_check": "We found no measurement of single hops in a film, or of H⁻'s, so only H⁺'s long-range diffusion was tested. For H⁺ in crystalline In₂O₃, HSE06's diffusivity at 450 °C was 6 times the measured one, within our bar of 30 times, but its activation energy was 44% (0.21 eV) too high, which misses our bar of 25%. In amorphous InGaZnO₄, HSE06's diffusivity (a geometric mean of eight cells) was off from four measured ones by a factor of 12 (from the logarithms' root mean square), within the bar of 30, being about 12 times too low at 100 °C and 19 times too high at 400. Its activation energy was 54% (0.44 eV) over the slope through those four, which misses the bar of 25%, and the other methods' were 46 to 68% over. The search was widened after the first comparison, in which HSE06 had a factor of 14 and 61%. The four are from one study, by way of a later paper's figure, of films rich in H whose ratio we took to be 1:1:1, and don't lie on one line: deuterium's slope up to 200 °C is 0.89 eV, and H's from 300 °C is 1.29. In crystalline ZnO, where we set no bar as measured slopes disagree, HSE06's diffusivity at 300 °C was about 85 times two measured ones, which traps may lower. Models of films' anneals and transistors' drift that were built on like calculations have missed their tests against measurements.", "cell": {"atoms": "In24 Ga24 Zn24 O96", "side_Å": 12.76, "film's_density_g/cm³": 5.88}, "site": "cell 4, site 151, an O that was chosen at random, apart from its cell's others", "charges": [{"charge": "+1", "start": {"hydrogen_is": "a hydroxyl", "hydrogen": [{"nearest_O_Å": 1.021, "next_O_Å": 1.49, "between_those_O_Å": 2.49, "nearest_O's_metals": "In at 2.19 Å (6 O), In at 2.21 Å (6 O), In at 2.26 Å (6 O)", "Bader_charge_e": 0.63}]}, "search": "32 relaxations at neighbouring places, 40 NEBs and 46 saddles", "hops": [{"hop": "the proton moves to another O", "saddles_on_the_way": 3, "H_moves_Å": [3.76], "film's_change": {"furthest_move": "Zn by 0.90 Å", "move_over_0.5_Å": "1 Zn, 1 Ga and 1 O", "bonds_broken": "1 In–O, 1 Ga–O and 1 Zn–O", "bonds_made": "1 Ga–O and 2 Zn–O"}, "saddle": {"its_unstable_mode_moves_most": "H", "hydrogen": [{"nearest_O_Å": 1.186, "next_O_Å": 1.26, "between_those_O_Å": 2.44, "nearest_O's_metals": "Ga at 1.82 Å (4 O), Ga at 1.87 Å (4 O)", "Bader_charge_e": 0.62}], "atoms_within_3.5_Å_of_the_moving_H_xyz": "H 0.00 0.00 0.00; O -0.63 0.99 0.16; O 0.79 -0.99 -0.04; Zn 2.10 0.18 -0.91; Ga -1.43 0.55 1.73; O -1.55 -0.37 -1.93; O -0.18 -0.58 2.47; Ga -2.01 1.25 -1.08; Zn -2.05 -1.63 -0.53; Ga 1.31 -1.51 1.91; O 1.91 2.05 -0.69; O -2.72 -0.61 1.08; Zn 0.98 -2.85 -0.71; O 1.51 0.18 -2.90; Ga -0.31 -0.34 -3.29; Zn 0.45 3.05 -1.28", "imaginary_wavenumber_cm⁻¹": 711}, "end": {"hydrogen_is": "a hydroxyl", "hydrogen": [{"nearest_O_Å": 0.996, "next_O_Å": 1.72, "between_those_O_Å": 2.68, "nearest_O's_metals": "Zn at 1.99 Å (4 O), Zn at 2.00 Å (4 O), Ga at 2.21 Å (5 O)", "Bader_charge_e": 0.62}]}, "end_over_the_start_eV": {"r²SCAN": 0.74, "HSE06": 0.78, "DD-PBE0": 0.79, "HISS": 0.86, "HSE06, relaxed": 0.78}, "barrier_eV": {"r²SCAN": 0.91, "HSE06": 0.98, "DD-PBE0": 1.01, "HISS": 1.15, "HSE06, relaxed": 0.98}, "barrier's_range_across_methods": {"eV": 0.24, "percent_of_their_mean": 24}, "zero-point_change_eV": -0.14, "rates": {"100 °C": {"prefactor_THz": 510.0, "log10_of_the_rate_per_second": {"r²SCAN": 2.4, "HSE06": 1.5, "DD-PBE0": 1.1, "HISS": -0.8, "HSE06, relaxed": 1.5}, "range_in_decades": 3.2, "H's_rate_over_D's": 2.5}, "250 °C": {"prefactor_THz": 200.0, "log10_of_the_rate_per_second": {"r²SCAN": 5.5, "HSE06": 4.8, "DD-PBE0": 4.6, "HISS": 3.2, "HSE06, relaxed": 4.9}, "range_in_decades": 2.3, "H's_rate_over_D's": 2.0}, "400 °C": {"prefactor_THz": 120.0, "log10_of_the_rate_per_second": {"r²SCAN": 7.3, "HSE06": 6.7, "DD-PBE0": 6.5, "HISS": 5.5, "HSE06, relaxed": 6.8}, "range_in_decades": 1.8, "H's_rate_over_D's": 1.7}}}, {"hop": "the proton moves to another O", "saddles_on_the_way": 3, "at_the_highest": "a rearrangement on the way", "H_moves_Å": [2.79], "film's_change": {"furthest_move": "Zn by 2.60 Å", "move_over_0.5_Å": "1 Zn", "bonds_broken": "3 Zn–O", "bonds_made": "2 Zn–O"}, "saddle": {"its_unstable_mode_moves_most": "Zn", "hydrogen": [{"nearest_O_Å": 0.973, "next_O_Å": 2.4, "between_those_O_Å": 2.73, "nearest_O's_metals": "Ga at 1.92 Å (4 O), Zn at 2.02 Å (4 O), Zn at 2.28 Å (4 O)", "Bader_charge_e": 0.59}], "moving_O's_metals": "Ga at 1.82 Å (4 O), Ga at 1.87 Å (4 O), Zn at 1.91 Å (4 O)", "atoms_within_3.5_Å_of_the_moving_O_xyz": "O 0.00 0.00 0.00; Ga -0.66 -0.76 1.51; Ga -1.19 0.04 -1.44; Zn 0.66 1.79 0.08; O 2.58 0.66 -0.40; O -1.34 2.23 0.73; O -1.82 -1.96 0.71; O -0.69 -1.59 -2.19; O -0.74 1.66 -2.15; H 2.79 0.43 0.53; Zn -0.56 -2.77 -0.62; O 0.63 -1.90 2.12; O 1.45 -2.58 -0.47; Zn 2.52 -1.17 -1.26; O -0.99 0.21 3.01; O -3.03 0.11 -1.21", "imaginary_wavenumber_cm⁻¹": 47}, "end": {"hydrogen_is": "a hydroxyl", "hydrogen": [{"nearest_O_Å": 0.981, "next_O_Å": 1.73, "between_those_O_Å": 2.69, "nearest_O's_metals": "Ga at 1.85 Å (4 O), Zn at 1.94 Å (4 O)", "Bader_charge_e": 0.63}]}, "end_over_the_start_eV": {"r²SCAN": 0.4, "HSE06": 0.46, "DD-PBE0": 0.48, "HISS": 0.55, "HSE06, relaxed": 0.46}, "barrier_eV": {"r²SCAN": 0.93, "HSE06": 0.97, "DD-PBE0": 0.99, "HISS": 1.07, "HSE06, relaxed": 0.98}, "barrier's_range_across_methods": {"eV": 0.13, "percent_of_their_mean": 13}, "zero-point_change_eV": -0.02, "other_saddles_that_slow_it": [{"over_r²SCAN's_highest_eV": {"r²SCAN": -0.03, "HSE06": -0.06, "DD-PBE0": -0.07, "HISS": -0.09}, "imaginary_wavenumber_cm⁻¹": 46, "zero-point_change_eV": 0.0, "prefactor_THz": {"100 °C": 0.9, "250 °C": 1.1, "400 °C": 1.3}}], "rates": {"100 °C": {"prefactor_THz": 0.98, "log10_of_the_rate_per_second": {"r²SCAN": -0.8, "HSE06": -1.2, "DD-PBE0": -1.4, "HISS": -2.4, "HSE06, relaxed": -1.3}, "range_in_decades": 1.7, "H's_rate_over_D's": 0.8}, "250 °C": {"prefactor_THz": 1.1, "log10_of_the_rate_per_second": {"r²SCAN": 2.9, "HSE06": 2.6, "DD-PBE0": 2.4, "HISS": 1.7, "HSE06, relaxed": 2.5}, "range_in_decades": 1.2, "H's_rate_over_D's": 0.8}, "400 °C": {"prefactor_THz": 1.2, "log10_of_the_rate_per_second": {"r²SCAN": 4.9, "HSE06": 4.7, "DD-PBE0": 4.6, "HISS": 4.0, "HSE06, relaxed": 4.6}, "range_in_decades": 0.9, "H's_rate_over_D's": 0.8}}, "notes": ["Its rates, and H's over D's (in r²SCAN), count the other saddle given too, while the barrier and the prefactor beside them are those of r²SCAN's highest alone. A height over it is from single points at both saddles, as the search left them, with spin tested only at a narrow gap. Relaxed HSE06 takes HSE06's."]}, {"hop": "the proton moves to another O", "saddles_on_the_way": 1, "H_moves_Å": [2.49], "film's_change": {"furthest_move": "Zn by 0.80 Å", "move_over_0.5_Å": "1 Zn and 1 O", "bonds_broken": "1 Zn–O"}, "saddle": {"its_unstable_mode_moves_most": "H", "hydrogen": [{"nearest_O_Å": 1.229, "next_O_Å": 1.29, "between_those_O_Å": 2.46, "nearest_O's_metals": "Zn at 2.07 Å (4 O), In at 2.13 Å (7 O), In at 2.22 Å (6 O)", "Bader_charge_e": 0.6}], "atoms_within_3.5_Å_of_the_moving_H_xyz": "H 0.00 0.00 0.00; O 0.74 0.18 0.96; O -1.12 -0.28 -0.58; In -1.10 -0.47 1.81; O 0.99 0.72 -2.47; In -1.04 0.89 -2.43; Zn 1.07 -1.17 -2.52; O -1.80 1.67 1.69; Zn 1.97 -1.01 2.11; O 0.01 -2.63 -1.67; O -0.92 -2.61 1.45; O -1.05 2.70 -1.18; In 1.57 2.07 1.78; Ga -0.53 -3.41 -0.14; In -3.15 -1.11 -0.98; O 2.40 2.51 -0.35; O -3.12 -0.99 1.23", "imaginary_wavenumber_cm⁻¹": 1331}, "end": {"hydrogen_is": "a hydroxyl", "hydrogen": [{"nearest_O_Å": 0.981, "next_O_Å": 2.21, "between_those_O_Å": 3.19, "nearest_O's_metals": "Zn at 2.16 Å (4 O), In at 2.16 Å (6 O), In at 2.23 Å (6 O)", "Bader_charge_e": 0.61}]}, "end_over_the_start_eV": {"r²SCAN": 0.28, "HSE06": 0.32, "DD-PBE0": 0.33, "HISS": 0.36, "HSE06, relaxed": 0.32}, "barrier_eV": {"r²SCAN": 1.11, "HSE06": 1.2, "DD-PBE0": 1.23, "HISS": 1.36, "HSE06, relaxed": 1.2}, "barrier's_range_across_methods": {"eV": 0.24, "percent_of_their_mean": 20}, "zero-point_change_eV": -0.16, "rates": {"100 °C": {"prefactor_THz": 4800.0, "log10_of_the_rate_per_second": {"r²SCAN": 0.7, "HSE06": -0.5, "DD-PBE0": -1.0, "HISS": -2.6, "HSE06, relaxed": -0.5}, "range_in_decades": 3.3, "H's_rate_over_D's": 7.5}, "250 °C": {"prefactor_THz": 700.0, "log10_of_the_rate_per_second": {"r²SCAN": 4.1, "HSE06": 3.3, "DD-PBE0": 3.0, "HISS": 1.8, "HSE06, relaxed": 3.3}, "range_in_decades": 2.4, "H's_rate_over_D's": 3.2}, "400 °C": {"prefactor_THz": 320.0, "log10_of_the_rate_per_second": {"r²SCAN": 6.2, "HSE06": 5.5, "DD-PBE0": 5.3, "HISS": 4.4, "HSE06, relaxed": 5.5}, "range_in_decades": 1.8, "H's_rate_over_D's": 2.4}}}]}, {"charge": "−1", "start": {"hydrogen_is": "H on metal", "hydrogen": [{"nearest_O_Å": 2.525, "its_metals": "Zn at 1.76 Å (4 O), In at 1.98 Å (6 O), Zn at 2.12 Å (4 O)", "Bader_charge_e": -0.46}]}, "search": "22 relaxations at neighbouring places, 16 NEBs and 18 saddles", "ionising": "It can give electrons to the conduction band, as it becomes a hydroxyl. In r²SCAN the lowest such way found has its top 1.13 eV over the start. That is only an upper bound, and has no rate, since the band lies well over its true edge at this k-point. That way is lower than any hop that was found at this charge, so in r²SCAN it would probably ionise first.", "hops": [{"hop": "H moves among the metals", "saddles_on_the_way": 2, "H_moves_Å": [3.58], "film's_change": {"furthest_move": "O by 1.33 Å", "move_over_0.5_Å": "3 O and 3 Zn", "bonds_broken": "1 In–O, 1 Ga–O and 3 Zn–O", "bonds_made": "3 Zn–O"}, "saddle": {"its_unstable_mode_moves_most": "H", "hydrogen": [{"nearest_O_Å": 2.124, "its_metals": "Ga at 1.55 Å (3 O), Zn at 2.13 Å (4 O)", "Bader_charge_e": -0.4}], "atoms_within_3.5_Å_of_the_moving_H_xyz": "H 0.00 0.00 0.00; Ga -1.02 0.51 -1.04; O 0.21 -0.14 2.11; Zn 1.33 1.22 1.14; O 1.57 1.45 -0.80; Zn 0.60 -1.93 1.37; Zn 2.12 -0.30 -1.26; O -2.42 0.65 0.24; O -0.91 -0.89 -2.19; O 1.67 -1.94 -0.22; Zn -1.80 -0.30 1.87; O -1.44 1.97 -2.18; O 3.12 0.13 1.17", "imaginary_wavenumber_cm⁻¹": 137}, "end": {"hydrogen_is": "H on metal", "hydrogen": [{"nearest_O_Å": 2.285, "its_metals": "Ga at 1.56 Å (3 O), Zn at 1.90 Å (4 O)", "Bader_charge_e": -0.44}]}, "end_over_the_start_eV": {"r²SCAN": 0.73, "HSE06": 0.78, "DD-PBE0": 0.8, "HISS": 0.89, "HSE06, relaxed": 0.78}, "barrier_eV": {"r²SCAN": 1.32, "HSE06": 1.34, "DD-PBE0": 1.36, "HISS": 1.46, "HSE06, relaxed": 1.35}, "barrier's_range_across_methods": {"eV": 0.14, "percent_of_their_mean": 10}, "zero-point_change_eV": -0.01, "rates": {"100 °C": {"prefactor_THz": 3.6, "log10_of_the_rate_per_second": {"r²SCAN": -5.2, "HSE06": -5.6, "DD-PBE0": -5.8, "HISS": -7.1, "HSE06, relaxed": -5.6}, "range_in_decades": 1.9, "H's_rate_over_D's": 0.8}, "250 °C": {"prefactor_THz": 4.2, "log10_of_the_rate_per_second": {"r²SCAN": -0.1, "HSE06": -0.3, "DD-PBE0": -0.5, "HISS": -1.4, "HSE06, relaxed": -0.4}, "range_in_decades": 1.3, "H's_rate_over_D's": 0.9}, "400 °C": {"prefactor_THz": 4.7, "log10_of_the_rate_per_second": {"r²SCAN": 2.8, "HSE06": 2.6, "DD-PBE0": 2.5, "HISS": 1.7, "HSE06, relaxed": 2.6}, "range_in_decades": 1.0, "H's_rate_over_D's": 0.9}}}, {"hop": "from H on metal to a hydroxyl", "saddles_on_the_way": 1, "H_moves_Å": [2.26], "film's_change": {"furthest_move": "O by 0.76 Å", "move_over_0.5_Å": "2 O", "bonds_broken": "1 In–O and 3 Zn–O", "bonds_made": "1 Zn–O"}, "saddle": {"its_unstable_mode_moves_most": "H", "hydrogen": [{"nearest_O_Å": 1.451, "its_metals": "Zn at 1.74 Å (4 O), In at 1.85 Å (4 O)", "Bader_charge_e": -0.13}], "atoms_within_3.5_Å_of_the_moving_H_xyz": "H 0.00 0.00 0.00; O 0.38 0.14 1.39; Zn 0.39 1.68 -0.28; In -0.42 -1.25 -1.30; O 1.85 -1.70 -0.71; In 1.48 -1.67 1.44; O -2.33 -1.56 -0.29; In -1.32 0.83 2.41; O -0.88 2.52 1.06; Zn 2.81 0.01 -0.64; O 2.38 1.86 -0.07; O -0.20 -2.91 0.89; O -2.58 1.40 -1.08; O -1.09 -0.29 -3.12; O 0.14 2.84 -1.86; Ga -3.42 -0.06 -0.27; O 3.19 -0.22 1.36", "imaginary_wavenumber_cm⁻¹": 1046}, "end": {"hydrogen_is": "a hydroxyl", "hydrogen": [{"nearest_O_Å": 0.98, "next_O_Å": 2.56, "between_those_O_Å": 2.78, "nearest_O's_metals": "In at 2.13 Å (6 O), In at 2.14 Å (6 O)", "Bader_charge_e": 0.44}], "trapped_electrons": {"of_the_highest_filled_level": "In with 4 O has 16% (and gains 0.60 e), Zn with 3 O has 16% (and gains 0.42 e)", "closest_of_those_metals": "In–Zn at 2.80 Å, against 3.30 in the perfect film"}}, "end_over_the_start_eV": {"r²SCAN": 0.58, "HSE06": 0.44, "DD-PBE0": 0.46, "HISS": 0.51, "HSE06, relaxed": 0.44}, "barrier_eV": {"r²SCAN": 1.39, "HSE06": 1.39, "DD-PBE0": 1.42, "HISS": 1.54, "HSE06, relaxed": 1.38}, "barrier's_range_across_methods": {"eV": 0.16, "percent_of_their_mean": 11}, "zero-point_change_eV": -0.05, "rates": {"100 °C": {"prefactor_THz": 110.0, "log10_of_the_rate_per_second": {"HSE06": -4.7, "DD-PBE0": -5.1, "HISS": -6.7, "HSE06, relaxed": -4.6}, "range_in_decades": 2.2, "H's_rate_over_D's": 2.4}, "250 °C": {"prefactor_THz": 62.0, "log10_of_the_rate_per_second": {"HSE06": 0.4, "DD-PBE0": 0.1, "HISS": -1.0, "HSE06, relaxed": 0.5}, "range_in_decades": 1.5, "H's_rate_over_D's": 1.8}, "400 °C": {"prefactor_THz": 50.0, "log10_of_the_rate_per_second": {"HSE06": 3.3, "DD-PBE0": 3.1, "HISS": 2.2, "HSE06, relaxed": 3.4}, "range_in_decades": 1.2, "H's_rate_over_D's": 1.6}}, "notes": ["At the saddle, in r²SCAN, the highest filled level lies over the conduction edge or within 0.3 eV of it, so in a larger cell the band may take its electrons."]}]}], "note_on_the_runs": "A run of rough relaxations has up to four, with the time of all and the steps of the longest.", "run_times": ["rough r²SCAN relaxations of a search, in our DFT code, 16 runs (169 atoms): 79 to 572 s each on 8 vCPUs (AMD EPYC).", "rough r²SCAN bands, with their saddles and descents, in our DFT code, 56 runs (169 atoms): 104 to 2,141 s each on 8 vCPUs (AMD EPYC, Intel Xeon).", "r²SCAN saddle search and single point, in our DFT code, 6 runs (169 atoms): 189 to 278 s each on 8 vCPUs (AMD EPYC).", "single points in HSE06, DD-PBE0, HISS, with the search for lower states, in our DFT code, 10 runs (169 atoms): 39 to 115 s each on one H200.", "HSE06 saddle search and single point, in our DFT code, 5 runs (169 atoms): 25 to 39 s each on one H200.", "r²SCAN relaxation and single point, in our DFT code, 5 runs (169 atoms): 180 to 220 s each on 8 vCPUs (AMD EPYC).", "HSE06 relaxation and single point, in our DFT code, 5 runs (169 atoms): 21 to 28 s each on one H200.", "the whole cell's rough r²SCAN force constants, by finite differences, in our DFT code, 7 runs (169 atoms): 180 to 239 s each on one H200.", "the whole cell's rough r²SCAN force constants, by finite differences, in our DFT code (169 atoms): 201 s on one H100.", "single points in r²SCAN, HSE06, DD-PBE0, HISS, with the search for lower states, in our DFT code, 2 runs (169 atoms): 44 to 53 s each on one H100."]}